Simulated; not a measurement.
{"formula": "WCr2B4", "space_group": "Immm", "property": "relaxed structure and formation energy", "method": {"name": "r²SCAN", "program": "our DFT code", "known_error": "On magnetic metals in our tests, it missed measured formation enthalpies by 0.08 eV per atom and volumes by 2% on average. Its competing phases and elements may have used any of our builds. Put on one zero, their energies agreed within 0.13 meV per atom in nine of ten, but about one magnetic run in fifty ended in another state."}, "notes": ["A learned potential took the relaxation's first steps, and DFT finished it. No distortion of lower symmetry was looked for, except any that an order of spins or orbitals brings, so the crystal may be unstable against one.", "The values with spin–orbit coupling rest on a further run, with no atom moved and the spins started along c. All the others leave it out. In our tests on six compounds, our DFT code and VASP differed by 0.01 eV per atom on average in the coupling's effect on the formation energy.", "The hull is built from a list of measured and predicted phases of these elements, in the same method. Most of those were relaxed by a learned potential and then loosely by DFT, which in a few left the potential's cell as it was.", "In our tests the cohesive energies of 22 transition metals missed by 0.4 eV per atom on average, and a compound carries its elements' errors in proportion.", "The states at the Fermi level are averaged over about 0.1 eV.", "A label such as B1 counts that element's sites, in the structure's order.", "The formation energy is relative to bcc W, antiferromagnetic bcc Cr and α-rhombohedral B.", "Our list of phases has no other structure of this formula, so none was compared.", "r²SCAN puts the magnetic metals Cr, Fe and Co too low in energy beside many of their compounds, so one that has been made can seem unstable, most of all where that element is among its competing phases. In our tests, the formation energies of CoSb, Co₂P, Zr₂Co, HfCo₂, FeGe, FeSi and Cr₃Si lay about 0.1 to 0.2 eV per atom above measured ones, but those of Pt's alloys with Cr or Fe (CrPt₃, FePt, FePt₃ and Fe₃Pt) lay about as far below.", "r²SCAN can give a metal moments that are too large, or that the real one lacks, and can choose the wrong order."], "structure": {"cell": {"a": 2.975, "b": 3.15, "c": 13.035}, "sites": [["W", "2a", 0, 0, 0], ["Cr", "4j", 0.5, 0, 0.1856], ["B", "4i", 0, 0, 0.4292], ["B", "4j", 0.5, 0, 0.3555]], "relaxed_in": "r²SCAN", "before_relaxation": {"source": "a calculated one from the Alexandria database", "space_group": "Immm", "cell": {"a": 2.998, "b": 3.055, "c": 13.175}, "sites": [["W", "2a", 0, 0, 0], ["Cr", "4j", 0.5, 0, 0.1854], ["B", "4i", 0, 0, 0.4293], ["B", "4j", 0.5, 0, 0.3545]]}}, "values": {"formation_energy_eV_per_atom": -0.358, "energy_above_hull_meV_per_atom": 41, "cohesive_energy_eV_per_atom": 6.03, "band_gap_eV": 0.0, "states_at_fermi_level_per_eV_per_atom": 0.29, "unenhanced_sommerfeld_coefficient_mJ_per_K2_per_mol_of_atoms": 0.69, "density_g_per_cm3": 9.0, "volume_Å3_per_atom": 8.72, "magnetic_order": "antiferromagnetic", "kind_of_order_is_decided_in_this_method": true, "net_moment_μB_per_formula_unit": 0.0, "formation_energy_with_spin_orbit_eV_per_atom": -0.348, "band_gap_with_spin_orbit_eV": 0.0, "states_at_fermi_level_with_spin_orbit_per_eV_per_atom": 0.29, "dimensions_of_bonding": 3, "is_polar": false, "nearest_neighbours_Å": {"B–B": 1.77, "Cr–B": 2.17, "W–B": 2.35}, "neighbours": {"W": "12 B (8 at 2.35 and 4 at 2.46 Å), 4 Cr at 2.84 Å and 4 W (2 at 2.97 and 2 at 3.15 Å)", "Cr": "7 B (2 at 2.17, 1 at 2.22 and 4 at 2.23 Å), 6 Cr (4 at 2.74 and 2 at 2.97 Å) and 2 W at 2.84 Å", "B1": "3 B (2 at 1.77 and 1 at 1.84 Å), 2 Cr at 2.17 Å and 4 W at 2.35 Å", "B2": "2 B at 1.77 Å (114° apart), 5 Cr (1 at 2.22 and 4 at 2.23 Å) and 2 W at 2.46 Å"}, "lowest_mixture_of_other_formulas": [{"formula": "CrB", "space_group": "I4_1/amd", "share_of_atoms": 0.571, "formation_energy_eV_per_atom": -0.424, "structure_is_from": "the Materials Project"}, {"formula": "WB2", "space_group": "P6_3/mmc", "share_of_atoms": 0.429, "formation_energy_eV_per_atom": -0.367, "structure_is_from": "our own calculations"}], "energy_above_that_mixture_meV_per_atom": 41}, "notes_on_the_results": {"notes": ["The relaxed crystal is itself among the listed phases, one built by analogy.", "It has no gap, as the valence and conduction bands overlap, by at least 0.61 eV.", "With spin–orbit coupling it has no gap, as the valence and conduction bands overlap by at least 0.55 eV. Without it there is none, as they overlap by at least 0.61 eV. The two overlaps come from different k-points, so a change in them needn't all be the coupling's."]}, "run_times": {"relaxation_and_ground_state": ["The learned potential PET-OMat, first guess at the structure, which DFT may not use (7 atoms): 12 s on 4 vCPUs (AMD EPYC).", "Our DFT code, r²SCAN single point, 9 runs (7 atoms): from 7 s (720 k-points, light settings) to 14 s (720 k-points, spin-polarised, light settings) on 4 vCPUs (AMD EPYC), summing to 96 s.", "Our DFT code, r²SCAN single point, 17 runs (spin-polarised): from 6 s (7 atoms, 1,568 k-points, light settings) to 50 s (28 atoms, 392 k-points, light settings) on 16 vCPUs (AMD EPYC), summing to 3.8 min.", "Our DFT code, r²SCAN relaxation, 5 runs (spin-polarised): from 11 s (7 atoms, 675 k-points, 7 steps) to 19 s (7 atoms, 512 k-points, 9 steps) on 16 vCPUs (AMD EPYC), summing to 76 s.", "Our DFT code, r²SCAN single point with band energies, 3 runs (14 atoms, 800 k-points, spin-polarised): from 13 s (bands at 52 k-points) to 24 s (bands at 477 k-points) on 16 vCPUs (AMD EPYC), summing to 50 s.", "Our DFT code, r²SCAN single point with density of states (14 atoms, 200 k-points, 1,600-point k-mesh for the density of states, spin-polarised): 15 s on 16 vCPUs (AMD EPYC).", "Our DFT code, r²SCAN+SOC single point with density of states (14 atoms, 200 k-points, 1,600-point k-mesh for the density of states): 62 s on 16 vCPUs (AMD EPYC).", "Our DFT code, r²SCAN+SOC single point with band energies (14 atoms, 200 k-points, bands at 13 k-points): 23 s on 16 vCPUs (AMD EPYC).", "Together these used 2.1 vCPU-hours."]}}